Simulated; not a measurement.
{"formula": "InS", "space_group": "R3m", "property": "piezoelectric response", "method": {"name": "r²SCAN, from the Berry phases and stresses of strained cells, the Born charges and the vibrations at Γ, at 0 K", "program": "dft", "known_error": "In our tests of r²SCAN on three crystals like wurtzite, d₃₃ was 2 to 20% from the measured one, and a soft crystal's coefficients, or those whose electrons' and atoms' parts largely cancel, can be much further off."}, "notes": ["The coefficients are the independent ones of one domain, in Voigt's notation, with x along a and y in the plane of a and b. e is for a held strain, and d for a free crystal. Both change sign in the inverted crystal."], "caution": "The crystal's structure or ground state is in some doubt; see the notes after the results.", "structure": {"cell": {"a": 3.824, "c": 22.914}, "sites": [["In", "3a", 0, 0, 0], ["In", "3a", 0, 0, 0.1778], ["S", "3a", 0, 0, 0.3916], ["S", "3a", 0, 0, 0.5964]], "relaxed_in": "r²SCAN", "starting_structure": "a calculated one from the Alexandria database"}, "values": {"largest_longitudinal_e_C_per_m2": 3.83, "largest_longitudinal_d_pC_per_N": 200, "largest_shear_d_pC_per_N": 156, "size_of_hydrostatic_d_pC_per_N": 184, "largest_longitudinal_g_mV_m_per_N": 182, "largest_thickness_coupling_k2_percent": 67.8, "largest_shear_thickness_coupling_k2_percent": 36.2, "largest_clamped_film_e31f_C_per_m2": 1.29, "largest_harvesting_figure_GPa": 2.6, "e_C_per_m2": {"e15": 0.83, "e22": 0.38, "e31": 1.09, "e33": 3.83}, "d_pC_per_N": {"d15": 72.1, "d22": 11.0, "d31": -8.0, "d33": 200}, "elastic_constants_GPa": {"C11": 79.0, "C12": 31.1, "C13": 9.9, "C33": 20.0, "C44": 12.1, "C14": 2.0}}, "ground_state": {"method": "r²SCAN", "program": "dft", "energy_above_hull_meV_per_atom": 98, "magnetic_order": "none"}, "notes_on_the_results": {"notes": ["The longitudinal e is largest in size along c, at +3.83 C/m². Of that, +0.28 comes from the electrons with the atoms held, and +3.55 from the atoms' shifts, to which the vibration at 83 cm⁻¹ (68% In and 32% S, by kinetic energy) gives +3.46.", "A plate's most nearly longitudinal thickness vibration has a coupling k² of up to 67.8%, with the plate's normal along c. Along it, the static permittivity with the cell held is 39.4, and the stiffness against stretching is 20 GPa. A shear thickness vibration's k² is up to 36.2%, with the normal along (x, y, z) = (0.00, −0.78, 0.63). Its motion is along (x, y, z) = (0.00, 0.42, 0.91), with an e of 1.53 C/m² in size and a stiffness at zero field of 13.0 GPa. The static permittivity along that normal is 35.9.", "In a film that its substrate holds in the plane, the transverse coefficient e₃₁,f, which is the charge on its faces for a stretch in the plane, is up to 1.29 C/m² in size, with the film's normal along (x, y, z) = (0.00, 0.69, 0.72). With that normal, e₃₁,f is +1.29 C/m² for a stretch along (x, y, z) = (0.00, 0.72, −0.69), against −0.57 for one across that. Of the +1.29, +0.20 comes from the electrons with the atoms held, and +1.09 from the atoms' shifts, to which the vibration at 83 cm⁻¹ (68% In and 32% S, by kinetic energy) gives +1.81. The harvesting figure e₃₁,f²/ε is up to 2.6 GPa, with the normal along (x, y, z) = (0.00, 0.77, 0.64), where e₃₁,f is 1.24 C/m² in size and the film's relative permittivity is 67.2.", "In size, the largest longitudinal d is 200 pC/N, along c. The largest voltage coefficient g of a plate with electrodes on its faces, which is d over the free crystal's permittivity, both along its normal, is 182 mV m/N, along c. The largest shear coefficient of any cut is 156 pC/N in size, with the field along (x, y, z) = (0.00, −0.66, 0.75), and the shear in a plane that contains the field. The hydrostatic coefficient, which is the polarisation that an equal pressure on all sides gives, is 184 pC/N in size. For a field along the polar axis, in whichever sense gives the larger result, the least of the three principal strain coefficients is −8.0 pC/N.", "The remaining notes are on the crystal's structure and ground state.", "The crystal lies 98 meV per atom above another structure of this formula, one built by analogy with a form of InSe, in space group P6_3/mmc.", "Another structure of this formula, a measured one (COD 1540925) in space group Pnnm, lies 94 meV per atom below the crystal.", "At its size, the gap in r²SCAN is typically 20 to 40% too narrow, by our tests, and can be under half the real one."]}, "run_times": {"this_property": ["r²SCAN DFPT Γ-point phonons, permittivity and Born charges with their ground state (4 atoms, 256 k-points, further k-points of its own for the field's response): 12 s on 16 vCPUs (AMD EPYC).", "r²SCAN single point with Berry-phase polarisation, 5 runs (4 atoms, 9×9×9 k-mesh): 26 to 40 s each on 4 vCPUs (Intel Xeon), summing to 2.5 min.", "Together these used 13 vCPU-minutes."]}}